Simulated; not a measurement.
{"formula": "Sr2GaBi4", "space_group": "I4/mmm", "property": "orbital make-up of the electronic states", "method": {"name": "r²SCAN+rVV10, with Löwdin's projections of the states", "program": "our DFT code", "known_error": "In our tests on 61 crystals, our DFT code and VASP agreed within 0.05 eV on a centre and 1 point on a share nine times in ten, but another choice of orbitals often changes a share by 10 to 60% of itself, and typically moves a centre by 0.1 eV, or by 0.3 for an early metal's d and 0.7 for a metal's p."}, "notes": ["Our DFT code projects the states on free atoms' orbitals, made orthogonal by Löwdin's method, and our own script averages over energy, so counts and shares are approximate.", "A shell's centre is the mean energy of the middle 80% of its filled states, over all its element's atoms, and its marks are the means around their 10% and 90% points. Its count includes its share of the bonds, so a formally empty shell has one too.", "Energies are from the Fermi level, and states are counted down to −17 eV. A shell may have gaps between its marks, so its centre is a mean and needn't be a level. Weight in a distant band can pull a mark far out, and the centre too.", "Densities of states are of both spins, and are converged to about 5%, except beside narrow peaks and in dips. Those at the Fermi level are averaged over about 0.1 eV, so beside a steep edge they take in its tail.", "The rest of the states lies in shells that aren't named, such as most elements' outer s, or in no orbital, as between the atoms. Most metals' empty p shells aren't projected on, so their neighbours' counts and shares take in part of that weight.", "The empty d shell of Sr is projected on for the shares, and not for the counts.", "The d shell of Sr is wide enough to take in part of the neighbours' states, so its weight at the Fermi level can be too high.", "These states are calculated without spin–orbit coupling, which would split Bi 6p."], "structure": {"cell": {"a": 6.715, "c": 10.187}, "sites": [["Sr", "4c", 0, 0.5, 0], ["Ga", "2a", 0, 0, 0], ["Bi", "8f", 0.25, 0.25, 0.25]], "relaxed_in": "r²SCAN+rVV10", "starting_structure": "a calculated one from the Alexandria database"}, "values": {"filled_shells": {"Ga 4s": {"electrons_per_atom": 1.8, "centre_eV": -5.41, "lower_mark_eV": -6.7, "upper_mark_eV": -1.3}, "Ga 4p": {"electrons_per_atom": 1.8, "centre_eV": null, "lower_mark_eV": null, "upper_mark_eV": -1.0}, "Bi 6s": {"electrons_per_atom": 1.8, "centre_eV": -10.73, "lower_mark_eV": -12.0, "upper_mark_eV": -7.1}, "Bi 6p": {"electrons_per_atom": 3.6, "centre_eV": -2.27, "lower_mark_eV": -5.1, "upper_mark_eV": -0.6}}, "states_at_the_fermi_level_per_eV_per_atom": 0.35, "mean_states_per_eV_per_atom_in_ranges_from_the_fermi_level": {"−1.5 to 0 eV": 0.52, "−0.3 to 0 eV": 0.43, "0 to 0.3 eV": 0.28, "0 to 1.5 eV": 0.44}, "shares_at_the_fermi_level_percent": {"Bi 6p": 67, "Sr 4d": 16, "Ga 4p": 8, "Bi 6s": 5, "Ga 4s": 1, "the rest": 3}, "states_at_the_fermi_level_per_eV_per_atom_of_its_element": {"Sr 4d": 0.2, "Ga 4s": 0.026, "Ga 4p": 0.2, "Bi 6s": 0.028, "Bi 6p": 0.41}}, "ground_state": {"method": "r²SCAN+rVV10", "program": "our DFT code", "energy_above_hull_meV_per_atom": 103, "magnetic_order": "none"}, "notes_on_the_results": {"notes": ["Part of Ga 4p lies far down, among the s bands, which pull its lower mark down to −9.1 eV, and can pull its centre too, which comes out at −2.79 eV, so neither is given as a value.", "Within 1.5 eV of the Fermi level the density of states, per eV and atom and averaged over about 0.1 eV, is highest (0.72) at −1.10 eV. Within 1.5 eV of the Fermi level it is lowest (0.28) at +0.05 eV."]}, "run_times": {"this_property": ["Our DFT code, r²SCAN+rVV10 single point with density of states, 2 runs (7 atoms, 7×7×7 k-mesh, 13×13×13 k-mesh for the density of states): 20 to 23 s each on 16 vCPUs (AMD EPYC).", "Of these, the runs added for the analysis of the shells (methods run: r²SCAN+rVV10) used 6.1 vCPU-minutes.", "Of these, the runs added for the analysis of the Fermi level (methods run: r²SCAN+rVV10) used 5.3 vCPU-minutes.", "A calculation may also rest on runs that weren't added for it."]}}